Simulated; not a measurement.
{"material": "amorphous Sb₄₃S₅₇", "family": "infrared chalcogenide glasses", "design": {"base": "S", "second": "Sb", "second_percent": 43, "third": null, "third_percent": 0, "fourth": null, "fourth_percent": 0}, "nominal_atomic_percent": {"S": 57.0, "Sb": 43.0}, "method": "One cell of this glass, which learned potentials quenched from the melt and DFT then relaxed. One cell's values scatter about the glass's. The melts were cooled under a load, which was chosen to bring six trial glasses near their measured densities. So fast a quench leaves more disorder than a real glass has, and the composition may really crystallise or unmix. VASP then calculated the cells in r²SCAN+rVV10 at one k-point, without spin. A cell counts as relaxed if no force is over 0.15 eV/Å. A learned potential proposes how the ions follow a strain or a field, and directions in which it slides are pinned. That can leave one cell's modulus a fifth too high. The moduli are Voigt's averages, an upper bound. Neighbours are counted within 0.4 Å of the sum of their covalent radii but not across four-membered rings, and their means are over the atoms. The mean bond length averages each kind of bond's median. The formation energy is from the elements' crystals and molecules, whose runs had their own cutoff and k-meshes, with no correction. The electrons' responses are plain r²SCAN's. The spectrum is of independent electrons on a finer mesh, with the empty bands raised by HSE06's shift. Tauc's line is fitted where α is 100,000 to 400,000 per cm. The index is at 1550 nm, from that spectrum alone. The index leaves out the defects' absorption, below the Tauc gap or under 0.25 eV in r²SCAN. A nearly gapless cell's index can be a fifth from the others'.", "check_against_measurements": {"summary": "Against measurements on chalcogenide films and glasses, this method's mean error, and its root-mean-square error in a change, were: density 3% low and 4% (32 cases, and 1 with no value); Young's modulus 14% low and 20% (32 cases); index 7% high and 11% (18 cases); dielectric constant κ 4% high and 24% (8 cases, and 2 with no value); Tauc gap 22% low and 29% (27 cases). Over amorphous materials of all sorts, they were 1% high and 2% for 50 bond lengths, and 1% high and 13% for 53 coordination numbers. Between like materials the Tauc gap did no better than predicting no change. There were too few cases to judge dielectric constant κ. No formation energy or thermal conductivity was compared.", "properties": {"density": {"bar": "met", "least_change_taken_as_resolved": "10%"}, "Young's modulus": {"bar": "missed, with an error in a change of 20%, against a bar of 13% and 44% for predicting no change", "least_change_taken_as_resolved": "22%"}, "refractive index": {"bar": "missed, with an error in a change of 11%, against a bar of 3.5% and 22% for predicting no change", "least_change_taken_as_resolved": "13%"}, "mean bond length": {"bar": "missed, with an error in a change of 2.7% among films, against a bar of 2% and 22% for predicting no change", "least_change_taken_as_resolved": "4%"}, "mean coordination number": {"bar": "missed, with an error in a change of 13% (15% among films), against a bar of 10% and 69% for predicting no change", "least_change_taken_as_resolved": "17%"}}, "failed": {"Tauc gap, between like materials": "an error in a change of 29%, against a bar of 9% and 24% for predicting no change"}}, "atoms_in_the_cell": {"S": 58, "Sb": 44}, "density_g_per_cm3": 4.211, "youngs_modulus_gpa": 21.108, "mean_coordination": 2.431, "mean_bond_length_angstrom": 2.513, "formation_energy_ev_per_atom": -0.188, "bulk_modulus_gpa": 15.627, "shear_modulus_gpa": 8.278, "failures": [], "structure_from_the_learned_potential": {"cubic_cell_side_angstrom": 14.139, "positions_angstrom": {"S": [[0.37, 13.673, 10.598], [10.15, 0.361, 11.521], [8.678, 9.318, 3.479], [2.91, 13.284, 13.801], [5.393, 11.074, 0.969], [0.525, 9.928, 4.503], [5.273, 1.749, 12.075], [3.508, 2.142, 1.157], [6.942, 7.497, 8.865], [9.66, 5.683, 13.18], [1.718, 6.935, 12.594], [0.723, 2.04, 5.731], [4.852, 7.291, 5.552], [3.466, 8.16, 8.716], [9.78, 3.878, 9.661], [1.689, 2.224, 11.928], [11.116, 12.553, 8.343], [3.853, 11.37, 3.783], [7.461, 0.526, 2.8], [12.406, 1.782, 8.812], [8.723, 2.026, 5.817], [9.511, 12.655, 5.03], [11.618, 7.391, 3.9], [5.295, 3.543, 5.437], [8.026, 5.614, 4.254], [11.274, 4.236, 6.13], [0.165, 6.913, 2.156], [3.667, 4.596, 10.166], [6.961, 7.741, 1.01], [6.285, 5.47, 11.932], [5.488, 12.278, 12.196], [0.679, 11.063, 8.063], [11.374, 4.484, 1.984], [6.87, 3.952, 0.819], [2.478, 13.136, 5.92], [4.844, 8.545, 12.258], [1.914, 10.324, 10.999], [6.214, 10.316, 6.919], [2.638, 1.427, 8.635], [0.267, 4.126, 0.137], [6.341, 2.309, 8.738], [12.514, 9.444, 13.174], [9.363, 1.506, 0.331], [8.139, 11.139, 10.182], [2.101, 5.329, 7.116], [2.282, 4.228, 3.453], [13.157, 7.412, 7.189], [3.232, 8.319, 2.367], [11.245, 1.124, 3.491], [12.404, 9.503, 9.728], [5.215, 12.902, 8.757], [12.603, 6.123, 11.2], [12.318, 13.397, 0.06], [0.942, 13.935, 2.798], [9.32, 11.214, 13.964], [9.591, 9.495, 7.412], [13.054, 12.714, 5.42], [12.051, 10.764, 2.245]], "Sb": [[11.198, 14.125, 6.142], [9.035, 7.071, 2.386], [2.593, 9.204, 13.052], [12.939, 2.543, 2.158], [1.432, 0.904, 0.577], [1.997, 5.506, 1.349], [10.486, 12.579, 1.559], [1.957, 10.493, 2.529], [9.211, 2.349, 2.698], [10.968, 7.413, 9.877], [4.994, 0.43, 0.064], [8.013, 3.874, 12.736], [7.463, 0.008, 5.142], [4.437, 6.087, 7.765], [0.94, 7.34, 5.599], [10.984, 9.822, 4.242], [6.551, 10.183, 13.168], [10.958, 6.667, 6.202], [1.329, 4.47, 9.392], [6.942, 13.297, 10.535], [5.505, 9.47, 9.32], [4.721, 0.828, 7.51], [12.01, 4.198, 8.565], [2.453, 0.93, 4.339], [0.524, 13.555, 7.283], [0.014, 4.035, 4.402], [7.258, 3.703, 6.962], [12.388, 10.591, 7.328], [5.598, 5.494, 3.961], [11.824, 11.159, 11.544], [8.567, 11.676, 7.788], [5.525, 5.911, 0.09], [0.611, 7.109, 10.377], [8.913, 7.711, 11.936], [3.655, 3.621, 12.439], [12.731, 5.95, 0.485], [10.318, 8.967, 14.127], [0.375, 11.85, 12.229], [10.016, 1.404, 9.343], [2.218, 9.769, 6.417], [2.733, 0.252, 10.838], [7.505, 8.254, 6.523], [5.318, 9.546, 2.882], [11.548, 1.436, 13.331]]}}, "structure_relaxed_by_dft": {"cubic_cell_side_angstrom": 14.171, "positions_angstrom": {"S": [[0.41, 13.769, 10.511], [10.434, 14.077, 11.455], [8.682, 9.381, 3.427], [2.95, 13.413, 13.87], [5.577, 11.204, 1.188], [0.783, 10.025, 4.591], [5.285, 1.844, 12.049], [3.468, 2.305, 1.114], [7.368, 6.999, 8.57], [9.626, 5.665, 13.284], [1.659, 7.015, 12.702], [0.482, 2.18, 5.78], [4.761, 7.12, 5.443], [3.787, 7.949, 8.751], [9.963, 4.588, 9.709], [1.698, 2.316, 11.898], [11.401, 12.387, 8.419], [4.168, 11.287, 4.098], [7.434, 0.377, 2.713], [11.975, 1.68, 8.678], [8.671, 1.848, 5.778], [9.477, 12.566, 5.016], [11.473, 7.449, 4.099], [5.33, 3.412, 5.302], [7.889, 5.598, 4.122], [10.756, 4.307, 6.085], [14.146, 6.957, 2.17], [3.7, 4.718, 10.196], [7.018, 7.816, 0.982], [6.309, 5.743, 11.874], [5.642, 12.472, 12.391], [0.87, 11.069, 8.031], [11.248, 4.483, 1.84], [6.693, 4.043, 0.684], [2.467, 13.341, 5.832], [4.691, 8.702, 12.599], [1.873, 10.442, 11.18], [6.132, 10.204, 7.277], [2.717, 1.527, 8.59], [0.24, 4.194, 0.094], [6.35, 2.525, 8.719], [12.699, 9.46, 13.147], [9.114, 1.428, 0.154], [8.204, 11.252, 10.288], [2.268, 5.163, 7.097], [2.029, 4.239, 3.428], [13.698, 7.42, 7.58], [3.297, 8.437, 2.291], [11.108, 1.199, 3.397], [12.504, 9.46, 9.795], [5.312, 13.098, 8.986], [12.826, 6.027, 11.076], [12.302, 13.523, 0.17], [0.827, 0.117, 2.794], [9.462, 11.147, 13.951], [9.588, 9.563, 7.42], [13.043, 12.762, 5.351], [12.053, 10.763, 2.285]], "Sb": [[11.129, 13.929, 6.465], [9.072, 7.085, 2.432], [2.375, 9.276, 13.282], [12.815, 2.538, 2.157], [1.436, 1.027, 0.511], [1.86, 5.632, 1.35], [10.493, 12.567, 1.593], [2.234, 10.686, 2.714], [9.061, 2.296, 2.54], [10.899, 6.993, 9.873], [5.023, 0.579, 0.063], [7.877, 3.965, 12.68], [7.425, 13.997, 5.059], [4.632, 5.901, 7.658], [1.232, 7.307, 5.906], [10.927, 9.922, 4.343], [6.541, 10.279, 13.315], [10.765, 6.754, 6.445], [1.384, 4.563, 9.394], [7.123, 13.457, 10.672], [5.976, 8.928, 9.387], [4.864, 0.905, 7.588], [11.931, 4.098, 8.338], [2.305, 1.22, 4.395], [0.432, 13.478, 7.158], [13.929, 4.11, 4.388], [7.342, 3.675, 6.78], [12.598, 10.362, 7.508], [5.439, 5.388, 3.83], [11.876, 11.15, 11.494], [8.187, 11.564, 7.827], [5.444, 6.145, 14.14], [0.661, 7.283, 10.254], [9.037, 7.693, 12.03], [3.657, 3.697, 12.44], [12.687, 5.95, 0.405], [10.564, 8.961, 0.016], [0.356, 12.068, 12.268], [9.665, 1.234, 9.526], [2.493, 9.902, 6.431], [2.763, 0.348, 10.776], [8.005, 7.936, 6.314], [5.48, 9.466, 2.934], [11.33, 1.346, 13.228]]}}, "run_times": ["melt and quench on a learned NEP in LAMMPS, and an anneal on PET-MAD-S 1.6, 6 runs (98 to 102 atoms): 1,008 to 1,159 s each on 4 vCPUs (AMD EPYC).", "r²SCAN+rVV10 relaxation in VASP, 6 runs (98 to 102 atoms): 738 to 1,848 s each on 16 vCPUs (AMD EPYC, Intel Xeon).", "r²SCAN response to a field in VASP, 4 runs (98 to 102 atoms): 886 to 2,461 s each on 16 vCPUs (AMD EPYC).", "r²SCAN+rVV10 force constants in VASP, 4 runs (98 to 102 atoms): 440 to 758 s each on 16 vCPUs (AMD EPYC, Intel Xeon).", "r²SCAN+rVV10 elastic constants in VASP, 6 runs (98 to 102 atoms): 659 to 1,171 s each on 16 vCPUs (AMD EPYC, Intel Xeon).", "HSE06 levels in VASP, 4 runs (98 to 102 atoms): 141 to 190 s each on 16 vCPUs (AMD EPYC, Intel Xeon).", "r²SCAN optical spectrum in VASP, 4 runs (98 to 102 atoms): 268 to 616 s each on 16 vCPUs (AMD EPYC, Intel Xeon)."]}